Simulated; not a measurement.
{"formula": "YAgMo2O8", "space_group": "I-4m2", "property": "spin–orbit splittings at the band edges", "method": {"name": "r²SCAN with spin–orbit coupling", "program": "dft", "known_error": "In our tests on 11 semiconductors with no atom heavier than tellurium, r²SCAN's split-off energies were typically 5% under the measured ones (in Carrier and Wei, arXiv:cond-mat/0403409), while its gaps are usually too narrow, and its spin splittings have had only one test against measurement (Sakano et al., arXiv:1205.3005)."}, "notes": ["The bands, and so the gap, were made self-consistent with spin–orbit coupling, with no atom moved.", "The remaining notes are on the crystal's structure and ground state.", "r²SCAN puts Cu's and Ag's filled d levels too high, so such a compound's gap is typically 0.8 to 1.5 eV too narrow, and can close."], "structure": {"cell": {"a": 7.357, "c": 6.527}, "sites": [["Ag", "2a", 0, 0, 0], ["Y", "2c", 0, 0.5, 0.25], ["Mo", "2b", 0, 0, 0.5], ["Mo", "2d", 0, 0.5, 0.75], ["O", "8i", 0.1991, 0, 0.6514], ["O", "8i", 0.3175, 0, 0.0729]], "relaxed_in": "r²SCAN", "starting_structure": "a calculated one from the Alexandria database"}, "values": {"r²SCAN_gap_without_the_coupling_eV": 2.08, "r²SCAN_gap_with_the_coupling_eV": 2.04, "valence_top_at": "Γ", "conduction_bottom_at": "Γ", "valence_spin_splitting_meV": 0, "valence_spin_splitting_coefficient_α_eV_Å": "under 0.05", "conduction_spin_splitting_meV": 0, "conduction_spin_splitting_coefficient_α_eV_Å": "under 0.05"}, "ground_state": {"method": "r²SCAN", "program": "dft", "energy_above_hull_meV_per_atom": 39, "magnetic_order": "none"}, "notes_on_the_results": {"notes": ["Without the coupling, neither edge is a threefold level that lies clear of the other bands, so no split-off energy is given.", "Spins at the valence edge: the band's two branches lie within 1 meV of each other. Near Γ they have no splitting that is linear in k, or one with a coefficient under 0.05 eV Å. The fit gives about 0.034, which is too small to be resolved here.", "Spins at the conduction edge: the band's two branches lie within 1 meV of each other. Near Γ they have no splitting that is linear in k, or one with a coefficient under 0.05 eV Å. The fit gives about 0.020, which is too small to be resolved here.", "The remaining notes are on the crystal's structure and ground state.", "The crystal lies 39 meV per atom above another structure of this formula, one built by analogy with a form of YAgW₂O₈, in space group C2/m."]}, "run_times": {"this_property": ["r²SCAN+SOC single point with band energies (12 atoms, 45 k-points, with a search for the band edges over many further k-points): 28 s on 16 vCPUs (AMD EPYC)."]}}